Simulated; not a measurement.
{"formula": "Cd4TeSe3", "space_group": "P-43m", "property": "point defect", "of": {"defect": "Te on Cd's site"}, "method": {"name": "HSE06 supercell at one k-point, with the atoms relaxed from where r²SCAN+rVV10 left them after a search in PBEsol, and corrected for its size, with r²SCAN+rVV10's changes of energy in a larger supercell of 96 atoms", "program": "VASP 6.6.1, with our DFT code for the band gap and the permittivities, and pydefect 0.10.1 for the correction", "known_error": "This sort of defect wasn't checked systematically, but donors' levels deeper than 0.1 eV were 0.3 eV from measured ones on average, and anion vacancies' 0.5 eV; those tests had no larger supercell and no relaxation in the hybrid."}, "notes": ["Charges from +4 to −2 were calculated, in a supercell of 48 atoms whose images lie 10.7 Å apart. There, at one mean-value k-point, away from Γ, VASP relaxed 28 defect structures with PBEsol, and then, with r²SCAN+rVV10, the best at each charge that the defect held. A relaxation stops, often at its first step in the second functional, once it is predicted to gain under 4 meV more in the first or 8 meV in the second, and that gain is counted. One that runs out of steps may have up to 50 meV left. The size correction (after Kumagai and Oba) uses a static permittivity of 10.2.", "The remaining notes are on the crystal's structure and ground state.", "Without spin–orbit coupling, a narrow gap in r²SCAN+rVV10 of a compound of Sb, Te, Hg or Tl can be too wide as well as too narrow.", "With spin–orbit coupling a gap in r²SCAN+rVV10 is usually too narrow, so it needn't be nearer the real one than the gap without."], "caution": "Some of these results are doubtful; see the notes after them.", "structure": {"cell": {"a": 6.206}, "sites": [["Cd", "4e", 0.2589, 0.2589, 0.2589], ["Te", "1a", 0, 0, 0], ["Se", "3c", 0, 0.5, 0.5]], "relaxed_in": "r²SCAN+rVV10", "starting_structure": "an ordered model of a disordered alloy, made by putting other elements into a structure from the Materials Project or the Crystallography Open Database and relaxing it with the learned potential PET-OMat"}, "values": {"host_band_gap_eV": 1.42, "stable_charges": [2, 1, 0], "transition_levels": [{"charges": "+2/+1", "above_valence_band_eV": 0.46, "below_conduction_band_eV": 0.96}, {"charges": "+1/0", "above_valence_band_eV": 0.64, "below_conduction_band_eV": 0.78}], "capture_of_a_carrier": {"charge_before": 1, "captures": "electron", "zero_phonon_line_eV": 0.78, "relaxation_energy_eV": 0.54, "mean_phonon_energy_meV": 16, "huang_rhys_factor": 32.8, "classical_barrier_to_nonradiative_capture_eV": 0.03, "emission_peak_if_radiative_eV": null, "emission_width_at_300_K_eV": null}}, "ground_state": {"method": "r²SCAN+rVV10", "program": "our DFT code", "energy_above_hull_meV_per_atom": 11, "magnetic_order": "none"}, "notes_on_the_results": {"notes": ["VASP then relaxed the perfect cell and five of the defect's structures in HSE06, on the same lattice but without dispersion forces. The perfect cell's atoms moved by up to 0.01 Å, which gained 0.00 eV, and the defect's structures were given the same moves beforehand. The valence-band top is the perfect cell's highest level, moved by r²SCAN's step from its k-point to the true top. The gap of 1.42 eV is HSE06's by our DFT code on r²SCAN's structure, plus the 0.02 eV by which relaxing widened it at the cell's k-point. These values leave out spin–orbit coupling, which narrows the ground state's gap by 0.16 eV.", "With r²SCAN+rVV10, VASP also relaxed the states that are stable or nearly so in a larger supercell, of 96 atoms whose images lie 15.2 Å apart, and corrected them likewise. That changed their energies by −0.04 eV at +2, −0.02 eV at +1, −0.03 eV at 0, 0.00 eV at −1 and +0.08 eV at −2. HSE06 wasn't run in that cell, and its energies at those charges are given the same changes.", "As the Fermi level rises through the gap, the defect's charge goes from +2 to +1, then 0. (+2/+1) lies 0.46 eV above the valence-band top and 0.96 eV below the conduction-band bottom. (+1/0) lies 0.64 eV above the valence-band top and 0.78 eV below the conduction-band bottom. No negative state was found to be stable in the gap (though the crossing (0/−1) lies only 0.29 eV inside the conduction band).", "Counting from the valence-band top, the study from r²SCAN+rVV10's energies, in HSE06's gap of 1.40 eV on r²SCAN's structure, has (+2/+1) at 0.34 eV; (+1/0) at 0.61 eV.", "At a charge of +2, it has 3 Se at 2.73 Å and 1 Te at 2.80 Å, where Cd had 3 Se at 2.66 Å and 1 Te at 2.78 Å. At a charge of +1, with one unpaired electron and 81% of the atoms' spin on one Te and one Se, it has 3 Se at 2.73 to 3.17 Å and 1 Te at 2.81 Å, where Cd had 3 Se at 2.66 Å and 1 Te at 2.78 Å, and lies 0.6 Å off the site. At a charge of 0, it has 2 Se at 2.75 Å and 1 Te at 2.81 Å, where Cd had 3 Se at 2.66 Å and 1 Te at 2.78 Å, and lies 1.0 Å off the site.", "At a charge of −2 it can rearrange, but the best such structure that was found misses being stable by 0.54 eV where it comes nearest: it has 1 Se at 2.56 Å and 1 Cd at 2.74 Å, where Cd had 3 Se at 2.66 Å and 1 Te at 2.78 Å, and lies 1.7 Å off the site, and one Se atom has moved 1.4 Å away from the defect's site.", "The defect's own relaxation in HSE06 gained 0.03 eV at +2, 0.02 eV at +1, 0.01 eV at 0, 0.01 eV at −1 and 0.02 eV at −2.", "At a charge of +1 the defect can capture an electron from the conduction-band bottom, which frees 0.78 eV. The atoms then move, by 5.4 amu^½ Å in mass-weighted distance, and give 0.54 eV to phonons, so the emission peaks at 0.24 eV. Of that relaxation, 0.09 eV is the correction for the cell's size, mostly for the ions' polarisation beyond it. The motion and its forces are only those within the cell. By the forces that set off that motion, the phonons' mean energy is 16 meV, and so the Huang–Rhys factor is 33. That makes the band 0.22 eV wide at half its height in the cold, and 0.40 eV at 300 K. The two states' parabolas cross 0.03 eV up, which is the classical barrier to capture without light. Any error in HSE06's gap passes into these energies. Stiff modes rule the phonons' mean energy, so the Huang–Rhys factor is a lower bound. By these energies so much of what the capture frees goes to phonons that it would hardly give light, so its peak and width are only for information. In our one test, HSE06 put the emission of C in GaN 0.6 eV too low.", "Places off the site weren't searched at a charge of +4, and so small an ion may lie lower at one. Only the nearest neighbours are listed, so longer bonds may be left out.", "The charge +1 is stable by only 0.09 eV, which is within this method's error, so it may not be stable at all.", "Another form of this crystal is 3 meV per atom lower, so this one may be unstable to a distortion that this supercell can't hold."]}, "run_times": {"this_property": ["Our DFT code, r²SCAN single point, 2 runs (8 atoms): 8 s (54 k-points) and 12 s (256 k-points) on 4 vCPUs (AMD EPYC).", "Our DFT code, r²SCAN single point with band energies, 3 runs (8 atoms, 5×5×5 k-mesh): from 9 s (bands at 2 k-points) to 17 s (bands at 36 k-points) on 4 vCPUs (AMD EPYC), summing to 36 s.", "Our DFT code, HSE06 single point with band energies (8 atoms, 54 k-points, bands at 1 k-point): 26 s on 16 vCPUs (AMD EPYC).", "Our DFT code, r²SCAN DFPT Γ-point phonons, permittivity and Born charges with their ground state (8 atoms, 5×5×5 k-mesh, 7×7×7 k-mesh for the density and further k-points of its own for the field's response): 76 s on 16 vCPUs (AMD EPYC).", "pydefect, finite-size charge corrections, 34 runs: 2 to 4 s each on 4 vCPUs, summing to 85 s.", "Its runs, timed or not, include those on the perfect crystal, and the semilocal search for the defect's structures."]}}